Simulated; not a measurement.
{"formula": "C6H14N2", "space_group": "P2_1/c", "property": "Bader charges", "method": {"name": "r²SCAN+rVV10, with Bader's analysis of the density", "program": "our DFT code", "known_error": "In our tests on over 100 crystals, our DFT code's and VASP's mean charges of an element differed by 0.01 e in the median, and by about 0.3 e at most, in perchlorates, where our DFT code's match a calculation with all the electrons."}, "notes": ["Sites are numbered by element in the order of the structure's list, and are given only where an element's atoms differ by 0.05 e or more.", "A Bader charge is not an oxidation state: in a salt it's usually smaller, and in an alloy it also counts how the atoms share the space.", "Our own script averages the atoms' charges, and gives any maximum of the density on a bond between two like atoms of a non-metal or metalloid to those atoms.", "The remaining notes are on the crystal's structure and ground state.", "In a crystal of molecules, the gap in r²SCAN+rVV10 was typically 35 to 45% narrower than by G₀W₀ in our tests."], "caution": "The crystal's structure or ground state is in some doubt; see the notes after the results.", "values": {"mean_charges_e": {"C": 0.34, "H": 0.01, "N": -1.09}, "charges_of_unlike_sites_e": {"H1": 0.02, "H2": -0.02, "H3": -0.02, "H4": -0.01, "H5": 0.05, "H6": 0.03, "H7": 0.01}, "mean_basin_volumes_Å3": {"C": 7.9, "H": 6.7, "N": 11.3}}, "structure": {"cell": {"a": 5.717, "b": 10.753, "c": 5.405, "beta": 98.48}, "sites": [["C", "4e", 0.0583, 0.1143, 0.3981], ["C", "4e", 0.2129, 0.0543, 0.6171], ["C", "4e", 0.3314, 0.6372, 0.3233], ["H", "4e", 0.0743, 0.2156, 0.4112], ["H", "4e", 0.1201, 0.0852, 0.2221], ["H", "4e", 0.1619, 0.0907, 0.7933], ["H", "4e", 0.2808, 0.603, 0.5011], ["H", "4e", 0.3086, 0.7381, 0.3186], ["H", "4e", 0.3985, 0.0788, 0.6146], ["H", "4e", 0.5178, 0.615, 0.3235], ["N", "4e", 0.1891, 0.5806, 0.1077]], "relaxed_in": "r²SCAN+rVV10", "starting_structure": "a measured one from the Crystallography Open Database"}, "ground_state": {"method": "r²SCAN+rVV10", "program": "our DFT code", "energy_above_hull_meV_per_atom": 122, "magnetic_order": "none"}, "notes_on_the_results": {"notes": ["The remaining notes are on the crystal's structure and ground state.", "Its volume ends 9% smaller and its cell's c ends 6% shorter than in the measured structure from which it began. The calculation leaves out thermal and zero-point expansion.", "Learned potentials relaxed some other structures of this formula and put them higher, and DFT didn't calculate them, so one may still be lower."]}, "run_times": {"this_property": ["Our DFT code, r²SCAN+rVV10 single point with Bader charges (44 atoms, 112 k-points): 17 s on 16 vCPUs (AMD EPYC)."]}}